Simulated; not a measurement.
{"step": "CH3C(CH2)CHC(CH3)CH2O* → dmpd* + O*", "abbreviations": {"dmpd": "2,4-dimethylpentadienyl, C7H11"}, "face": "Ru(0001)", "about": "Part of a network of reactions for the thermal atomic layer deposition of Ru on itself. The slab was cut from the crystal at rev-vdW-DF2's lattice (a = 2.711, c = 4.276 Å), and is 6.4 Å thick, with its lowest 50% of atoms held. In rev-vdW-DF2's tests of this slab with Cl, CO and an adatom, a finer k-mesh than the energies' moved an energy of adsorption by up to 0.01 eV (0.5%), a wider cell (where the site was the same) by 0.01 eV (0.6%), and more held layers by 0.07 eV (3.3%), where the percentages are of those energies' mean size.", "method": "Plane-wave PAW DFT in our DFT code. rev-vdW-DF2 made the structures and vibrations, from starts that learned potentials proposed, and r²SCAN+rVV10, optB88-vdW and RPBE are single points on those structures. optB88-vdW is close kin to rev-vdW-DF2, so their agreement shows little, and RPBE has no dispersion, so it binds large fragments too weakly. A star marks what is adsorbed. Each fragment is alone in its cell on a clean face, where a film that grows is crowded and rough. Energies are electronic, with no zero-point energy unless they say so. The slab is Ru64, with its lowest 32 atoms held, in a cell of 1.02 nm² by 25 Å, with a dipole correction. Its k-mesh is 2×2 shifted for structures and 3×3 shifted for energies, which are extrapolated from a Gaussian smearing of 0.2 eV. Each energy had a search for lower electronic states. rev-vdW-DF2's also tested for a magnet, and the other methods have spin only where it found one. Wavenumbers are with the slab held still, so by the reduced mass the stretch of a bond to one of its atoms is too low, by up to about half where that atom is much the lighter. Reactants and products are each at their lowest found, and apart, from runs that aren't among those timed here. Atoms count as bonded within 1.22 times the sum of their covalent radii plus 0.1 Å, and hollows of different stacking aren't told apart.", "search": "The learned potential PET-MAD began 18 scans and 40 guesses with the bonds half made, and refined the lowest, which it also tried at 24 other places. Another learned potential climbed from 32 copies of the lowest tops. DFT tried 4 of the lowest paths, and a lower one may exist. Moves between sites and conformers are taken to be faster than the step. One calculator jumped between all these structures, which is the likely cause of any warning on its trajectory's energy.", "known_errors": ["Against 15 barriers of small molecules on Ru, Rh, Ir and NiAl, derived from measurements (three are those of functionals that match molecular beams, one of them RPBE), the mean absolute error was 0.41 eV (46% of the mean size) in rev-vdW-DF2, 0.50 (55%) in r²SCAN+rVV10, 0.35 (39%) in optB88-vdW and 0.16 (18%) in RPBE. On average rev-vdW-DF2 put the 7 from the gas 0.56 eV (77%) too low, the 5 splittings on the surface 0.29 eV (31%) too low and the 3 recombinations 0.28 eV (22%) too high. In rev-vdW-DF2, 29 differences between them of over 0.2 eV (0.87 on average) were 58% off, and 86% had the right sign. So rev-vdW-DF2 missed our pass mark (0.2 eV and 25%, with differences under 50% off and 85% right in sign). RPBE met it. Trends between faces are barely tested. No measured case had a halogen, a precursor or a large ligand, or was on Mo or a silicide.", "A random 162 steps were searched again on PET-MAD alone, about three times as hard and from another seed. In rev-vdW-DF2 its top was over 0.1 eV lower (about 14% of a typical barrier) in 24, and that much higher in 11. Only 10 of the lower ones were converged saddles that lead to the products, and those were at most 0.5 eV lower.", "As a test of the program alone, VASP made r²SCAN+rVV10 single points on the same structures for 1099 steps of smaller fragments without spin. Its barriers differed from our DFT code's by a mean 0.004 eV (0.6% of their mean size), and by at most 0.03."], "outcome": "The top is a saddle that was converged on DFT's forces, with a negative curvature along its mode. DFT relaxations from its two sides gave the structures before and after it. Those could stop at 0.05 eV/Å, so either may be a shelf and no true minimum.", "top_above_the_reactants_eV": {"rev-vdW-DF2": 0.71, "r²SCAN+rVV10": 0.83, "optB88-vdW": 0.67, "RPBE": 0.68, "range": "0.16 eV, 22% of their mean size (0.16 eV without RPBE)"}, "reaction_energy_eV": {"rev-vdW-DF2": -1.14, "r²SCAN+rVV10": -1.26, "optB88-vdW": -1.04, "RPBE": -1.07, "range": "0.22 eV, 20% of their mean size (0.22 eV without RPBE)", "signs": "agree"}, "rates": {"about": "By transition-state theory, at kT/h over the highest in free energy of the top and the two sides, with no tunnelling, diffusion or count of equivalent paths. Where two fragments meet, a constant is per site, and is to be multiplied by both coverages. The adsorbate's atoms vibrate harmonically on a rigid slab, with imaginary modes and those under 50 cm⁻¹ raised to that, which understates the entropy of what is loosely bound.", "°C": [200, 300, 400], "forward": {"rev-vdW-DF2_zero_point_change_to_the_top_eV": -0.07, "rev-vdW-DF2_prefactor_over_the_top_at_300_°C_per_s": "3.1e+13", "log10_rate_constant_per_s": {"rev-vdW-DF2": [6.6, 7.9, 8.8], "r²SCAN+rVV10": [5.3, 6.8, 7.9], "optB88-vdW": [7.0, 8.2, 9.1], "RPBE": [7.0, 8.2, 9.0], "range": [1.7, 1.4, 1.2], "range_without_RPBE": [1.7, 1.4, 1.2]}}, "backward": {"rev-vdW-DF2_zero_point_change_to_the_top_eV": 0.03, "rev-vdW-DF2_prefactor_over_the_top_at_300_°C_per_s": "1.5e+13", "log10_rate_constant_per_s": {"rev-vdW-DF2": [-7.0, -3.4, -0.9], "r²SCAN+rVV10": [-9.5, -5.5, -2.7], "optB88-vdW": [-5.5, -2.2, 0.1], "RPBE": [-5.9, -2.5, -0.2], "range": [4.0, 3.3, 2.8], "range_without_RPBE": [4.0, 3.3, 2.8]}}}, "in_rev-vdW-DF2": {"apart": {"CH3C(CH2)CHC(CH3)CH2O*": "C to 3 Ru; C to 1 Ru (×2); C to 2 Ru; O to 2 Ru", "dmpd*": "C to 3 Ru (×2); C to 1 Ru (×3); H to 1 Ru", "O*": "O to 3 Ru"}, "along_the_path": {"before": {"eV_against_the_top_on_the_structures_mesh": -0.63, "parting_C16–O19_Å": 1.44, "bonded": "C to 3 Ru; H to 1 Ru; C to 1 Ru (×3); O to 2 Ru"}, "top": {"eV_against_the_top_on_the_structures_mesh": 0.0, "parting_C16–O19_Å": 1.94, "bonded": "C to 2 Ru; H to 1 Ru; C to 1 Ru (×3); O to 3 Ru"}, "after": {"eV_against_the_top_on_the_structures_mesh": -1.41, "parting_C16–O19_Å": 3.08, "bonded": "C to 1 Ru (×5); O to 3 Ru"}}, "at_the_top": {"bonds_to_the_slab_Å": {"C1–Ru(s)": [2.25, 2.38], "H3–Ru(s)": [2.0], "C4–Ru(s)": [2.15], "C9–Ru(s)": [2.26], "C11–Ru(s)": [2.3], "O19–Ru(s)": [2.05, 2.06, 2.18]}, "own_bonds_Å": {"C1–C4": 1.45, "C4–C5": 1.51, "C4–C9": 1.47, "C9–C11": 1.48, "C11–C12": 1.52, "C11–C16": 1.43}, "bader_charge_e": -1.06, "bader_charges_e": {"C1": -0.25, "C4": -0.07, "C5": 0.03, "C9": -0.16, "C11": -0.08, "C12": 0.02, "C16": 0.1, "O19": -0.86}, "work_function_eV": {"clean": 5.3, "with_it": 4.03}, "d_band_centre_of_the_bonded_atoms_when_clean_eV": -1.46, "largest_move_of_a_slab_atom_Å": 0.12, "wavenumbers_cm-1": "442i 82 103 107 125 165 182 233 240 248 283 322 336 350 402 410 446 473 526 577 694 728 789 840 914 965 970 985 996 999 1021 1044 1056 1142 1211 1250 1274 1311 1349 1354 1363 1411 1414 1423 1429 1446 2577 2708 2892 2902 2913 2951 2955 2988 3008 3020 3113", "structure_Å": "C1 0.00 0.00 1.84; H2 -0.01 -1.01 2.30; H3 1.04 0.44 1.97; C4 -1.12 0.85 2.19; C5 -2.21 0.31 3.09; H6 -1.94 0.49 4.15; H7 -3.17 0.81 2.90; H8 -2.35 -0.77 2.95; C9 -1.06 2.31 1.99; H10 -2.08 2.76 2.14; C11 0.02 3.24 2.39; C12 1.27 2.75 3.10; H13 1.93 2.12 2.49; H14 1.87 3.62 3.41; H15 1.01 2.18 4.01; C16 -0.40 4.56 2.74; H17 0.19 5.10 3.49; H18 -1.46 4.81 2.72; O19 0.05 5.86 1.37; Ru(s) -1.29 0.51 0.07; Ru(s) 1.43 0.51 0.01; Ru(s) 0.03 2.93 0.11; Ru(s) 0.05 7.60 0.06; Ru(s) 1.46 5.21 0.03; Ru(s) -1.35 5.25 0.00"}}, "run_times": ["a search for a fragment's poses with the learned potential PET-MAD (83 atoms): 460 s on 16 vCPUs (AMD EPYC).", "a search for a step's saddles with the learned potential PET-MAD (83 atoms): 691 s on 16 vCPUs (AMD EPYC).", "rev-vdW-DF2 search for a saddle and its ends in our DFT code, with the learned potential PET-MAD choosing the steps, 2 runs (83 atoms): 447 to 589 s each on 16 vCPUs (AMD EPYC).", "rev-vdW-DF2 relaxation of a slab in our DFT code (64 atoms): 29 s on 16 vCPUs (AMD EPYC).", "rev-vdW-DF2 single point on a slab in our DFT code, with a search for lower electronic states, 3 runs (64 to 83 atoms): 18 to 319 s each on 16 vCPUs (AMD EPYC).", "r²SCAN+rVV10 single point on a slab in our DFT code, with a search for lower electronic states, 2 runs (64 to 83 atoms): 115 to 145 s each on 16 vCPUs (AMD EPYC).", "optB88-vdW single point on a slab in our DFT code, with a search for lower electronic states, 2 runs (64 to 83 atoms): 35 to 50 s each on 16 vCPUs (AMD EPYC).", "RPBE single point on a slab in our DFT code, with a search for lower electronic states, 2 runs (64 to 83 atoms): 31 to 50 s each on 16 vCPUs (AMD EPYC).", "searches for saddles and their ends with a learned potential, and not DFT (83 atoms): 14 s on one shared H100.", "rev-vdW-DF2 force constants of an adsorbate by finite differences in our DFT code, 4 runs (83 atoms): 292 to 611 s each on 16 vCPUs (AMD EPYC)."]}